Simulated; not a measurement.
{"formula": "Cu2PO4", "space_group": "P-1", "property": "band gap", "method": {"name": "HSE06, without phonons or spin–orbit coupling", "program": "dft", "known_error": "In our tests on nine magnetic oxides of copper, HSE06's gap was always wider than the measured one, by 1.4 eV on average."}, "notes": ["The least direct gap is taken within one spin.", "HSE06's band edges were sought on its k-mesh, at points where the ground state's bands lie at or near their edges, and where its own levels pointed to a narrower gap. So a place that symmetry doesn't fix is usually taken from those bands, and is only rough.", "Coordinates of k are in the reciprocal axes of the conventional cell.", "The remaining notes are on the crystal's structure and ground state.", "r²SCAN binds monovalent Cu in oxides too weakly against divalent Cu and the metal, by about 0.1 eV for each Cu atom in our test against measurement. So it makes Cu₂O unstable against CuO and Cu, though the real one is stable.", "Without a U, r²SCAN can turn an insulating oxide or halide with moments into a metal.", "r²SCAN can give a metal moments that are too large, or that the real one lacks, and can choose the wrong order."], "values": {"band_gap_eV": 1.06, "gap_type": "indirect, but nearly direct", "valence_top_at": "near k = (0, 0, 0.33)", "conduction_bottom_at": "zone-boundary point k = (0.5, 0, 0)", "least_direct_gap_eV": 1.07, "least_direct_gap_at": "zone-boundary point k = (0.5, 0, 0)", "sizes_of_the_largest_moments_within_atomic_spheres_μB": {"Cu": 0.78}}, "structure": {"cell": {"a": 5.999, "b": 6.201, "c": 9.27, "alpha": 74.14, "beta": 84.33, "gamma": 79.59}, "sites": [["Cu", "2i", 0.0261, 0.1159, 0.2287], ["Cu", "2i", 0.1919, 0.3272, 0.471], ["Cu", "2i", 0.4356, 0.1861, 0.8484], ["Cu", "2i", 0.4515, 0.6165, 0.8666], ["P", "2i", 0.1209, 0.6988, 0.1164], ["P", "2i", 0.2902, 0.8049, 0.5019], ["O", "2i", 0.1245, 0.2563, 0.8306], ["O", "2i", 0.1337, 0.6452, 0.4784], ["O", "2i", 0.151, 0.7133, 0.9451], ["O", "2i", 0.1948, 0.0493, 0.4092], ["O", "2i", 0.2415, 0.4606, 0.1995], ["O", "2i", 0.245, 0.8846, 0.1453], ["O", "2i", 0.2783, 0.8024, 0.6685], ["O", "2i", 0.4731, 0.2619, 0.5613]], "relaxed_in": "r²SCAN", "starting_structure": "a calculated one from the Materials Project"}, "ground_state": {"method": "r²SCAN", "program": "dft", "energy_above_hull_meV_per_atom": 24, "band_gap_eV": 0.0, "magnetic_order": "ferrimagnetic", "kind_of_order_is_decided_in_this_method": false}, "notes_on_the_results": {"notes": ["Both edges belong to the minority spin.", "The structure was relaxed as a metal's, since r²SCAN leaves it no gap.", "The remaining notes are on the crystal's structure and ground state.", "The ground state's Fermi level lies about 0.8 eV below a gap of about 0.9 eV, with 4 holes between them for every 28 atoms."]}, "run_times": {"this_property": ["HSE06 single point with band energies, 2 runs (28 atoms, 60 k-points, spin-polarised): 13 min (bands at 4 k-points) and 15 min (bands at 7 k-points) on 32 vCPUs (AMD EPYC)."]}}